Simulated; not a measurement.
{"material": "amorphous Ti₈₄Si₉Nb₇ oxide", "nominal_atomic_percent": {"Nb": 2.31, "O": 67.05, "Si": 2.97, "Ti": 27.68}, "how_its_cells_were_made": "The learned potential PET-MAD-S 1.6 cooled 6 melts of about 99 atoms (starting temperature 2800 to 3300 K) at 61 to 72 K/ps, with its pressure corrected to DFT's, to 45% of their starting temperature, and then to 300 K in a few ps. VASP, in r²SCAN+rVV10 without spin, then relaxed each glass's atoms and volume at 0 K. Springs kept the hot anions from pairing. So fast a quench leaves more disorder than a real glass has, and the composition may really crystallise or unmix.", "cell": "Number 5 of 6. One cell's values scatter about the glass's.", "atoms_in_the_cell": {"Nb": 4, "O": 68, "Si": 2, "Ti": 27}, "structure": {"method": "A learned potential's quench, last relaxed in r²SCAN+rVV10 by our DFT code.", "cubic_cell_side_angstrom": 10.539, "positions_angstrom": {"Nb": [[5.88, 3.11, 6.35], [0.39, 0.71, 7.29], [3.87, 6.42, 7.1], [10.18, 9.32, 2.19]], "O": [[6.35, 10.33, 7.77], [2.23, 3.54, 9.7], [1.92, 5.39, 4.35], [3.46, 2.13, 2.67], [10.15, 8.01, 3.59], [3.39, 8.53, 10.31], [4.16, 9.7, 2.36], [4.47, 6.1, 8.92], [9.85, 5.4, 3.61], [10.17, 6.79, 6.0], [0.56, 0.55, 2.93], [0.82, 8.38, 9.44], [0.52, 0.33, 9.33], [5.71, 7.01, 3.46], [6.37, 4.16, 9.58], [5.87, 1.27, 2.52], [7.83, 9.26, 9.84], [8.84, 10.43, 3.28], [3.18, 0.27, 9.15], [5.5, 7.27, 0.89], [7.41, 0.97, 4.86], [4.18, 5.24, 1.13], [1.32, 9.11, 1.46], [6.19, 3.78, 1.9], [4.78, 2.02, 5.15], [8.72, 2.76, 2.99], [3.82, 8.39, 7.62], [1.87, 1.91, 7.67], [7.1, 9.25, 2.0], [9.2, 8.01, 8.22], [0.22, 5.55, 8.65], [3.93, 10.48, 6.68], [0.31, 4.09, 6.16], [2.04, 7.24, 6.88], [2.48, 2.97, 5.17], [0.5, 2.82, 3.6], [7.19, 2.17, 7.21], [7.66, 6.49, 9.62], [6.64, 7.08, 7.15], [8.18, 4.72, 7.47], [2.77, 4.89, 6.81], [7.69, 9.11, 6.18], [5.74, 8.38, 9.11], [9.88, 4.92, 0.72], [9.58, 10.49, 0.63], [3.15, 7.09, 2.55], [5.47, 4.83, 6.99], [7.61, 5.95, 1.84], [0.71, 9.33, 7.1], [2.04, 6.23, 0.07], [1.6, 4.2, 1.82], [1.68, 0.45, 5.74], [2.81, 8.78, 4.64], [4.32, 2.45, 7.64], [10.0, 2.62, 8.59], [4.6, 2.22, 10.53], [2.4, 0.81, 0.9], [0.13, 2.47, 0.96], [7.98, 6.87, 4.63], [7.94, 2.08, 0.04], [5.33, 10.41, 0.06], [9.67, 1.27, 5.9], [6.54, 3.65, 4.65], [9.52, 7.99, 0.83], [4.66, 7.03, 5.54], [5.81, 9.27, 4.42], [4.4, 4.61, 3.51], [9.08, 0.07, 8.04]], "Si": [[9.58, 6.76, 4.48], [1.82, 4.36, 5.59]], "Ti": [[9.73, 9.35, 9.54], [1.15, 4.76, 10.46], [6.8, 5.49, 8.33], [3.11, 1.6, 6.19], [6.34, 8.95, 0.37], [6.54, 7.69, 5.27], [8.72, 6.37, 0.55], [2.0, 9.62, 10.33], [7.8, 0.47, 6.57], [2.86, 5.31, 2.76], [4.23, 0.72, 1.47], [3.3, 2.18, 9.13], [5.29, 2.97, 3.47], [10.01, 3.97, 2.52], [6.85, 10.42, 3.38], [9.62, 1.48, 3.95], [4.16, 8.28, 3.53], [6.32, 2.93, 0.28], [0.31, 7.35, 7.62], [7.33, 8.61, 8.07], [3.9, 6.71, 0.01], [5.77, 5.79, 2.14], [9.92, 4.21, 7.69], [9.66, 1.64, 10.26], [4.69, 9.81, 8.49], [1.64, 1.98, 2.21], [2.54, 9.19, 6.34]]}}, "density": {"method": "The volume that VASP's r²SCAN+rVV10 gave after the learned potential's quench.", "known_error": "It was 4% from the measured density (root mean square) in 45 oxide glasses and dense films.", "g_per_cm3": 3.98}, "thermal_conductivity": {"method": "Calculated by the harmonic theory of Allen and Feldman, in r²SCAN+rVV10 without spin, by our plane-wave PAW DFT code. That relaxed the cell's atoms again at its volume, to 0.003 eV/Å, and found its force constants by perturbation theory, at 500 eV and Γ. They were interpolated to 4×4×4 wavevectors, with the long-ranged forces of the Born charges. A mode's diffusivity sums its couplings to the others by the heat flux, and we gave that sum's delta function a Gaussian's standard deviation of 1.2 meV, which is four spacings of the lower half of the modes. The modes have Bose–Einstein statistics, and the structure is frozen at every temperature. Anharmonicity, the long free paths of sound waves, any electrons' heat and a film's interfaces are left out.", "known_error": "It usually reads low, and it failed its check on films. For about 55 bulk oxide glasses at room temperature, it gave a median 0.8 of the measured value, and 0.65 to 1.1 for eight in ten. About a quarter of those were measured as diffusivities, which we multiplied by our own heat capacities. For 19 oxide and nitride films the median was 0.8 too, but that range was 0.5 to 1.6, and it predicted the changes between one laboratory's films no better than assuming none. In–Zn and In–Ga–Zn oxides read 0.45 to 0.75, and no oxide of Hf or Zr could be checked. Other temperatures are nearly unchecked, and the cold values can be much lower still, as Si₃N₄'s was at 100 K.", "at_300_k_w_per_m_k": 1.14, "along_x_y_and_z_at_300_k_w_per_m_k": [1.14, 1.18, 1.11], "by_temperature_w_per_m_k": {"100 K": 0.514, "150 K": 0.751, "200 K": 0.925, "250 K": 1.05, "300 K": 1.14, "400 K": 1.26, "500 K": 1.33, "600 K": 1.37}}, "dielectric_response": {"method": "Perturbation theory in r²SCAN+rVV10 by our DFT code, on a shifted 2×2×2 mesh, with the ions' part from the harmonic modes at Γ. One soft mode can dominate that part in a cell.", "known_error": "These weren't themselves checked against measurements. In 356 oxide cells both constants were a median 2% above those of a method in VASP, whose static constant erred by about 25% against measured oxides. That one was 1.6 to 1.8 times too high for five of nine films with much La or Zr, and only 0.4 to 0.6 of the four highest measured constants, those of Nb₂O₅, SrTa₂O₆, LaLuO₃ and a bismuth borate.", "electronic_dielectric_constant": 5.32, "static_dielectric_constant": 24.6, "mean_born_charges_e": {"Nb": 6.22, "O": -2.57, "Si": 4.82, "Ti": 5.2}}, "run_times": ["r²SCAN+rVV10 relaxation, perturbation theory with a field and Allen–Feldman sums in our DFT code (101 atoms): 503 s on 16 vCPUs (AMD EPYC)."]}